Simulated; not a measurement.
{"formula": "HgZnS2", "space_group": "Pmc2_1", "property": "infrared spectrum", "method": {"name": "r²SCAN, from the harmonic vibrations at Γ and the Born charges", "program": "dft", "known_error": "In our tests of r²SCAN on 200 measured infrared and Raman lines of 41 crystals, half of the frequencies were within 1.6% and nine in ten within 7%, soft ones worst, but no intensity was compared with a measurement."}, "notes": ["By symmetry, the optical modes are 4A2, seen in Raman spectra alone; and 7A1 + 3B1 + 7B2, seen in both Raman and infrared spectra.", "Only a few kinds of bond are examined in naming a mode's motion, so it may also stretch others.", "The lines are at their harmonic, transverse frequencies. Stability away from Γ wasn't calculated. Intensities are areas, averaged over directions and for a mole of the formula as it's written. A relative one has the largest as 100, and is null where symmetry forbids the line. Brackets give the direction of the field that is absorbed. Only the main shares of the kinetic energy are given.", "The values leave out spin–orbit coupling."], "caution": "Some of these results are doubtful; see the notes after them.", "values": {"infrared_active_lines": 17, "strongest_line_cm-1": 223, "its_intensity_km_per_mol": 369, "total_intensity_km_per_mol": 1269, "highest_polar_longitudinal_frequency_cm-1": 332, "lines": [{"frequency_cm-1": 25, "symmetry": "A2", "relative_intensity": null, "raman_active": true, "kinetic_energy": "Hg 94%"}, {"frequency_cm-1": 32, "symmetry": "A1 (∥ c)", "relative_intensity": 0, "raman_active": true, "kinetic_energy": "Hg 82%"}, {"frequency_cm-1": 44, "symmetry": "B1 (∥ a)", "relative_intensity": 3, "raman_active": true, "kinetic_energy": "Zn 49%, Hg 33%, S 18%"}, {"frequency_cm-1": 53, "symmetry": "B2 (∥ b)", "relative_intensity": 0, "raman_active": true, "kinetic_energy": "Hg 82%"}, {"frequency_cm-1": 62, "symmetry": "A2", "relative_intensity": null, "raman_active": true, "kinetic_energy": "Zn 74%, S 26%"}, {"frequency_cm-1": 70, "symmetry": "A1 (∥ c)", "relative_intensity": 4, "raman_active": true, "kinetic_energy": "Zn 57%, Hg 25%, S 19%"}, {"frequency_cm-1": 116, "symmetry": "B2 (∥ b)", "relative_intensity": 7, "raman_active": true, "kinetic_energy": "Zn 42%, Hg 38%, S 20%"}, {"frequency_cm-1": 149, "symmetry": "A1 (∥ c)", "relative_intensity": 0, "raman_active": true, "kinetic_energy": "Zn 61%, Hg 26%"}, {"frequency_cm-1": 161, "symmetry": "B2 (∥ b)", "relative_intensity": 1, "raman_active": true, "kinetic_energy": "Zn 76%"}, {"frequency_cm-1": 207, "symmetry": "B1 (∥ a)", "relative_intensity": 91, "raman_active": true, "kinetic_energy": "S 81%"}, {"frequency_cm-1": 212, "symmetry": "A2", "relative_intensity": null, "raman_active": true, "kinetic_energy": "S 94%"}, {"frequency_cm-1": 223, "symmetry": "A1 (∥ c)", "relative_intensity": 100, "raman_active": true, "kinetic_energy": "S 76%, Zn 20%"}, {"frequency_cm-1": 236, "symmetry": "B2 (∥ b)", "relative_intensity": 93, "raman_active": true, "kinetic_energy": "S 70%, Zn 28%", "motion": "stretches Zn–S"}, {"frequency_cm-1": 248, "symmetry": "A1 (∥ c)", "relative_intensity": 8, "raman_active": true, "kinetic_energy": "S 78%, Zn 20%", "motion": "stretches Zn–S"}, {"frequency_cm-1": 264, "symmetry": "B2 (∥ b)", "relative_intensity": 3, "raman_active": true, "kinetic_energy": "S 87%", "motion": "stretches Zn–S"}, {"frequency_cm-1": 266, "symmetry": "A2", "relative_intensity": null, "raman_active": true, "kinetic_energy": "S 74%, Zn 26%", "motion": "stretches Zn–S"}, {"frequency_cm-1": 280, "symmetry": "B1 (∥ a)", "relative_intensity": 16, "raman_active": true, "kinetic_energy": "S 82%, Zn 18%", "motion": "stretches Zn–S"}, {"frequency_cm-1": 290, "symmetry": "A1 (∥ c)", "relative_intensity": 2, "raman_active": true, "kinetic_energy": "S 97%"}, {"frequency_cm-1": 299, "symmetry": "B2 (∥ b)", "relative_intensity": 5, "raman_active": true, "kinetic_energy": "S 90%", "motion": "stretches Zn–S"}, {"frequency_cm-1": 323, "symmetry": "A1 (∥ c)", "relative_intensity": 8, "raman_active": true, "kinetic_energy": "S 89%", "motion": "stretches Zn–S"}, {"frequency_cm-1": 323, "symmetry": "B2 (∥ b)", "relative_intensity": 1, "raman_active": true, "kinetic_energy": "S 96%", "motion": "stretches Zn–S"}]}, "structure": {"cell": {"a": 3.951, "b": 6.954, "c": 6.565}, "sites": [["Hg", "2a", 0, 0.1729, 0], ["Zn", "2b", 0.5, 0.3378, 0.4914], ["S", "2a", 0, 0.1808, 0.3885], ["S", "2b", 0.5, 0.3565, 0.847]], "relaxed_in": "r²SCAN", "starting_structure": "a calculated one from the Alexandria database"}, "ground_state": {"method": "r²SCAN", "program": "dft", "energy_above_hull_meV_per_atom": 29, "magnetic_order": "none"}, "notes_on_the_results": {"notes": ["The second strongest line, at 236 cm⁻¹, is 93% as strong as the strongest, so a small error could make them change places.", "The Born charges, as means over directions and each element's atoms, are 2.55 for Hg, 2.08 for Zn and −2.31 for S.", "The remaining notes are on the crystal's structure and ground state.", "Without spin–orbit coupling, a narrow gap in r²SCAN of a compound of Sb, Te, Hg or Tl can be too wide as well as too narrow."]}, "run_times": {"this_property": ["r²SCAN DFPT Γ-point phonons, permittivity and Born charges with their ground state (8 atoms, 128 k-points, 686-point k-mesh for the density and further k-points of its own for the field's response): 4.2 min on 16 vCPUs (Intel Xeon)."]}}